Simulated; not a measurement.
{"series": "The ions of HfH₃₋ₙ(NMe2)ₙ, in the gas", "what_changes": "the number of H ligands that NMe2 replaces, n", "about": "These values are gathered from the members' own records, and the series may have further members that aren't given here. A pair of members is compared in the methods that have both. The methods disagree on it if two put it in opposite orders, each by more than any stated margin, and it's otherwise too close to tell if one is within that margin. Signs are counted likewise. A percentage is null where the mean size is within the margin. Agreement between methods doesn't show that they're right.", "quantities": [{"quantity": "the vertical ionisation energy, in eV", "methods_and_checks": ["Single points in PySCF, in a triple-zeta basis with diffuse functions (quadruple zeta for CCSD(T)), on ωB97X-D3(BJ) structures, with a shared spin–orbit shift and, unless the value is vertical, zero-point energy. A member may never have been made. The check that follows covers only the members that are marked as within it. On 24 measured vertical ionisation energies of transition metals' compounds (d⁰ and d¹⁰ halides and oxides, metallocenes and two carbonyls), ωB97M-V is off by a mean of 0.22 eV (2.3%), which passes the limit of 5% that was set beforehand, as do its trends."], "members": [{"member": "HfH3", "ωB97M-V": 7.7, "PBE0-D3(BJ)": 7.78, "r²SCAN-D4": 7.91, "B2GP-PLYP-D3(BJ)": 7.74, "CCSD(T)": 7.69}, {"member": "HfH(NMe2)2", "ωB97M-V": 5.89, "PBE0-D3(BJ)": 5.91, "r²SCAN-D4": 5.99, "B2GP-PLYP-D3(BJ)": 5.82, "CCSD(T)": 5.86}, {"member": "Hf(NMe2)3", "ωB97M-V": 5.41, "PBE0-D3(BJ)": 5.42, "r²SCAN-D4": 5.45, "B2GP-PLYP-D3(BJ)": 5.33}], "agreement": {"margin": 0.05, "all methods": {"on_each_member's_sign": {"agree": 3, "disagree": 0}, "on_each_pair's_order": {"agree": 3, "disagree": 0}}, "PBE0-D3(BJ) against ωB97M-V": {"on_each_member's_sign": {"agree": 3, "disagree": 0}, "on_each_pair's_order": {"agree": 3, "disagree": 0}, "mean_difference": 0.0367, "mean_absolute_difference_as_percent_of_the_mean_size": 0.6, "mean_absolute_difference_in_changes_between_members_as_percent_of_their_mean_size": 3.1}, "r²SCAN-D4 against ωB97M-V": {"on_each_member's_sign": {"agree": 3, "disagree": 0}, "on_each_pair's_order": {"agree": 3, "disagree": 0}, "mean_difference": 0.117, "mean_absolute_difference_as_percent_of_the_mean_size": 1.8, "mean_absolute_difference_in_changes_between_members_as_percent_of_their_mean_size": 7.4}, "B2GP-PLYP-D3(BJ) against ωB97M-V": {"on_each_member's_sign": {"agree": 3, "disagree": 0}, "on_each_pair's_order": {"agree": 3, "disagree": 0}, "mean_difference": -0.0367, "mean_absolute_difference_as_percent_of_the_mean_size": 1.0, "mean_absolute_difference_in_changes_between_members_as_percent_of_their_mean_size": 5.2}, "CCSD(T) against ωB97M-V": {"on_each_member's_sign": {"agree": 2, "disagree": 0}, "on_each_pair's_order": {"agree": 1, "disagree": 0}, "mean_difference": -0.02, "mean_absolute_difference_as_percent_of_the_mean_size": 0.3, "mean_absolute_difference_in_changes_between_members_as_percent_of_their_mean_size": 1.1}}}, {"quantity": "the adiabatic ionisation energy, in eV", "methods_and_checks": ["Single points in PySCF, in a triple-zeta basis with diffuse functions (quadruple zeta for CCSD(T)), on ωB97X-D3(BJ) structures, with a shared spin–orbit shift and, unless the value is vertical, zero-point energy. A member may never have been made. Each ion has the lowest form that any start reached. Other isomers weren't searched for, and may lie lower. The check that follows covers only the members that are marked as within it. On 23 measured adiabatic ionisation energies of transition metals' compounds (small oxides, carbonyls, Cp compounds and three monofluorides), ωB97M-V is off by a mean of 0.22 eV (2.9%), which passes the limit of 5% that was set beforehand, as do its trends."], "members": [{"member": "HfH3", "ωB97M-V": 7.31, "PBE0-D3(BJ)": 7.35, "r²SCAN-D4": 7.45, "B2GP-PLYP-D3(BJ)": 7.31, "CCSD(T)": 7.31}, {"member": "HfH(NMe2)2", "ωB97M-V": 5.71, "PBE0-D3(BJ)": 5.72, "r²SCAN-D4": 5.79, "B2GP-PLYP-D3(BJ)": 5.66, "CCSD(T)": 5.73}, {"member": "Hf(NMe2)3", "ωB97M-V": 5.23, "PBE0-D3(BJ)": 5.24, "r²SCAN-D4": 5.25, "B2GP-PLYP-D3(BJ)": 5.17}], "agreement": {"margin": 0.05, "all methods": {"on_each_member's_sign": {"agree": 3, "disagree": 0}, "on_each_pair's_order": {"agree": 3, "disagree": 0}}, "PBE0-D3(BJ) against ωB97M-V": {"on_each_member's_sign": {"agree": 3, "disagree": 0}, "on_each_pair's_order": {"agree": 3, "disagree": 0}, "mean_difference": 0.02, "mean_absolute_difference_as_percent_of_the_mean_size": 0.3, "mean_absolute_difference_in_changes_between_members_as_percent_of_their_mean_size": 1.4}, "r²SCAN-D4 against ωB97M-V": {"on_each_member's_sign": {"agree": 3, "disagree": 0}, "on_each_pair's_order": {"agree": 3, "disagree": 0}, "mean_difference": 0.08, "mean_absolute_difference_as_percent_of_the_mean_size": 1.3, "mean_absolute_difference_in_changes_between_members_as_percent_of_their_mean_size": 5.8}, "B2GP-PLYP-D3(BJ) against ωB97M-V": {"on_each_member's_sign": {"agree": 3, "disagree": 0}, "on_each_pair's_order": {"agree": 3, "disagree": 0}, "mean_difference": -0.0367, "mean_absolute_difference_as_percent_of_the_mean_size": 0.6, "mean_absolute_difference_in_changes_between_members_as_percent_of_their_mean_size": 2.9}, "CCSD(T) against ωB97M-V": {"on_each_member's_sign": {"agree": 2, "disagree": 0}, "on_each_pair's_order": {"agree": 1, "disagree": 0}, "mean_difference": 0.01, "mean_absolute_difference_as_percent_of_the_mean_size": 0.2, "mean_absolute_difference_in_changes_between_members_as_percent_of_their_mean_size": 1.3}}}, {"quantity": "the adiabatic electron affinity, in eV", "methods_and_checks": ["Single points in PySCF, in a triple-zeta basis with diffuse functions (quadruple zeta for CCSD(T)), on ωB97X-D3(BJ) structures, with a shared spin–orbit shift and, unless the value is vertical, zero-point energy. A member may never have been made. Each ion has the lowest form that any start reached. Other isomers weren't searched for, and may lie lower. The check that follows covers only the members that are marked as within it. On 36 measured adiabatic electron affinities of transition metals' compounds (mostly oxides and carbonyls, with only two halides), ωB97M-V is off by a mean of 0.20 eV (9.8%), which passes the limit of 12% that was set beforehand, as do its trends."], "members": [{"member": "HfH3", "note": "It's within the check. The triplet of HfH3⁻ lies too close to its singlet to be sure of its spin. In the reference determinant of CCSD(T), HfH3⁻ is a mixture of spins (⟨S²⟩ is 0.38, against 0.00 for a pure singlet), which makes CCSD(T) less sure.", "ωB97M-V": 0.44, "PBE0-D3(BJ)": 0.51, "r²SCAN-D4": 0.61, "B2GP-PLYP-D3(BJ)": 0.49, "CCSD(T)": 0.63}, {"member": "HfH(NMe2)2", "ωB97M-V": 0.05, "PBE0-D3(BJ)": -0.02, "r²SCAN-D4": 0.01, "B2GP-PLYP-D3(BJ)": 0.09, "CCSD(T)": 0.25}, {"member": "Hf(NMe2)3", "note": "Hf(NMe2)3⁻ holds its electron so weakly that more diffuse functions might bind it markedly more.", "ωB97M-V": 0.11, "PBE0-D3(BJ)": 0.1, "r²SCAN-D4": 0.08, "B2GP-PLYP-D3(BJ)": 0.21}], "agreement": {"margin": 0.05, "all methods": {"on_each_member's_sign": {"agree": 2, "disagree": 0, "too_close_to_tell": 1}, "on_each_pair's_order": {"agree": 3, "disagree": 0}}, "PBE0-D3(BJ) against ωB97M-V": {"on_each_member's_sign": {"agree": 2, "disagree": 0, "too_close_to_tell": 1}, "on_each_pair's_order": {"agree": 3, "disagree": 0}, "mean_difference": -0.00333, "mean_absolute_difference_as_percent_of_the_mean_size": 25.0, "mean_absolute_difference_in_changes_between_members_as_percent_of_their_mean_size": 35.9}, "r²SCAN-D4 against ωB97M-V": {"on_each_member's_sign": {"agree": 2, "disagree": 0, "too_close_to_tell": 1}, "on_each_pair's_order": {"agree": 3, "disagree": 0}, "mean_difference": 0.0333, "mean_absolute_difference_as_percent_of_the_mean_size": 40.0, "mean_absolute_difference_in_changes_between_members_as_percent_of_their_mean_size": 53.8}, "B2GP-PLYP-D3(BJ) against ωB97M-V": {"on_each_member's_sign": {"agree": 2, "disagree": 0, "too_close_to_tell": 1}, "on_each_pair's_order": {"agree": 3, "disagree": 0}, "mean_difference": 0.0633, "mean_absolute_difference_as_percent_of_the_mean_size": 31.7, "mean_absolute_difference_in_changes_between_members_as_percent_of_their_mean_size": 15.4}, "CCSD(T) against ωB97M-V": {"on_each_member's_sign": {"agree": 1, "disagree": 0, "too_close_to_tell": 1}, "on_each_pair's_order": {"agree": 1, "disagree": 0}, "mean_difference": 0.195, "mean_absolute_difference_as_percent_of_the_mean_size": 79.6, "mean_absolute_difference_in_changes_between_members_as_percent_of_their_mean_size": 2.6}}}, {"quantity": "the peak of the total cross section for ionisation by electrons, in Å²", "methods_and_checks": ["The binary-encounter-Bethe (BEB) model, on PySCF's Hartree–Fock orbitals with its threshold moved to DFT's ionisation energy, or on G₀W₀'s levels from ωB97X-D3(BJ). Both have core potentials beyond Ne. On 1 measured peak cross section of a transition metal's compound, BEB on Hartree–Fock's levels is off by 0.30 Å² (2.0%), but that is too few to judge."], "members": [{"member": "HfH3", "BEB on Hartree–Fock's levels": 6.69, "BEB on G₀W₀'s levels": 7.15}, {"member": "HfH(NMe2)2", "BEB on Hartree–Fock's levels": 20.8, "BEB on G₀W₀'s levels": 23.6}, {"member": "Hf(NMe2)3", "BEB on Hartree–Fock's levels": 28.1, "BEB on G₀W₀'s levels": 32.3}], "agreement": {"BEB on G₀W₀'s levels against BEB on Hartree–Fock's levels": {"on_each_member's_sign": {"agree": 3, "disagree": 0}, "on_each_pair's_order": {"agree": 3, "disagree": 0}, "mean_difference": 2.49, "mean_absolute_difference_as_percent_of_the_mean_size": 13.4, "mean_absolute_difference_in_changes_between_members_as_percent_of_their_mean_size": 17.5}}}, {"quantity": "the mean static electronic polarisability, in Å³", "methods_and_checks": ["ωB97M-V without its VV10 term, in PySCF, with all electrons in x2c-TZVPPall and diffuse functions. The polarisability is the electronic part alone, from the dipole in small static fields. The check that follows covers only the members that are marked as within it. On 16 measured polarisabilities (of hydrides, halides, three metallocenes and OsO4), ωB97M-V is off by a mean of 0.31 Å³ (3.6%), which passes the limit of 6% that was set beforehand, as do its trends."], "members": [{"member": "HfH3", "ωB97M-V": 8.48}, {"member": "HfH(NMe2)2", "ωB97M-V": 19.3}, {"member": "Hf(NMe2)3", "ωB97M-V": 24.3}]}]}